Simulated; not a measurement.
{"formula": "CaMg2Au2Zn2", "space_group": "R-3m", "property": "Bader charges", "method": {"name": "r²SCAN, with Bader's analysis of the density", "program": "our DFT code", "known_error": "In our tests on over 100 crystals, our DFT code's and VASP's mean charges of an element differed by 0.01 e in the median, and by about 0.3 e at most, in perchlorates, where our DFT code's match a calculation with all the electrons."}, "notes": ["A Bader charge is not an oxidation state: in a salt it's usually smaller, and in an alloy it also counts how the atoms share the space.", "Our own script averages the atoms' charges, and gives any maximum of the density on a bond between two like atoms of a non-metal or metalloid to those atoms.", "Electrons between the atoms, as in an electride, count as an atom's unless the density has a maximum there.", "The values leave out spin–orbit coupling."], "structure": {"cell": {"a": 4.488, "c": 24.463}, "sites": [["Ca", "3a", 0, 0, 0], ["Mg", "6c", 0, 0, 0.1329], ["Au", "6c", 0, 0, 0.2465], ["Zn", "6c", 0, 0, 0.4135]], "relaxed_in": "r²SCAN", "starting_structure": "a calculated one from the Alexandria database"}, "values": {"mean_charges_e": {"Ca": 1.43, "Mg": 1.52, "Au": -2.1, "Zn": -0.14}, "mean_basin_volumes_Å3": {"Ca": 14.7, "Mg": 6.9, "Au": 36.4, "Zn": 20.5}}, "ground_state": {"method": "r²SCAN", "program": "our DFT code", "energy_above_hull_meV_per_atom": 28, "magnetic_order": "none"}, "run_times": {"this_property": ["Our DFT code, r²SCAN single point with Bader charges (7 atoms, 722 k-points): 21 s on 4 vCPUs (AMD EPYC)."]}}